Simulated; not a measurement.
{"property": "core-level binding energies and their shifts (XPS)", "surface": "Si₀.₅Ge₀.₅(100)-(2×1), with one H on each dimer atom", "species": "What this step leaves on the surface.", "step": "Ligand exchange on a hydrogen-ended face, on Si₀.₅Ge₀.₅(100)-(2×1), with one H on each dimer atom: AlCl₃ monomer binds at Si–H and loses Cl as HCl", "equation": "Si–H* + AlCl₃ → Si–AlCl₂* + HCl", "notation": "A star marks what is bound to the surface. AlCl₃ arrives as a monomer. Such compounds can form dimers or chains, and the energies leave out what it takes to part those.", "molecules": ["AlCl₃, aluminium trichloride", "HCl, hydrogen chloride"], "structure_from": "r²SCAN+rVV10 in our DFT code relaxed it, after a search with a learned potential. In that functional the step's energy is +0.97 eV, where a negative one is downhill. That doesn't show that the step occurs, and the product may have lower forms.", "series": ["Core levels after a step on several surfaces: AlCl₃ monomer binds at X–H and loses Cl as HCl, changing the surface", "Core levels after a step on Si₀.₅Ge₀.₅(100)-(2×1), with one H on each dimer atom: MCl₃ binds at Si–H and loses Cl as HCl, changing the central atom M", "Core levels after a step on Si₀.₅Ge₀.₅(100)-(2×1), with one H on each dimer atom: AlL₃ binds at Si–H and loses L as HL, changing the ligand L"], "slab": "The slab was cut from the bulk crystal, with 7 atomic layers and an H-capped back. The lowest 2 layers and their H are held. Here its cell has 28 Si, 28 Ge, 23 H, Al and 2 Cl in all, on 1.22 nm², which makes 0.82 of the added species per nm². The alloy is one random arrangement, with each layer half Ge and every dimer Si–Ge, whereas Ge gathers at a real face.", "definition": "A binding energy is the energy that takes one electron out of that atom's core shell, with the other electrons relaxed and the nuclei held, as in the main line of an X-ray photoelectron spectrum (XPS). It counts from the clean face's vacuum level, with the substrate's own lines held where they are on the clean face, as spectra are aligned in practice. A measured spectrum counts from the sample's Fermi level, and so lies several eV lower, so it's the distances between the lines here, the substrate's included, that compare with one. A shift is this line less the other, so that a positive one is a higher binding energy. Its initial-state part is the change in the depth of the shell's Kohn–Sham level without a hole, and its final-state part is the rest, which is negative where the hole is better screened. Satellites, multiplets and vibrations are left out.", "method": "Plane-wave PAW DFT in VASP 6.6.1, in r²SCAN, HSE06 and PBEsol, all on that one structure, with a cutoff of 450 eV, real-space projectors, Gaussian smearing of 0.05 eV, a shifted 2×2 mesh, and the Coulomb kernel cut off across the vacuum. The PAW files are Si_GW, Ge_d, H, Al_GW and Cl_GW. Each energy is the difference of two self-consistent total energies, with and without the hole (ΔSCF). The hole is spherical and has no spin, and the rest of the core is frozen. The runs have no spin. The electron leaves the slab. Our own classical correction turns the thin slab, with a hole in every cell, into a thick solid with one hole. It treats the hole as a charge in a layered dielectric (after Komsa and Pasquarello, Phys. Rev. Lett. 110, 095505, 2013), whose permittivity is the slab's own answer to a field in r²SCAN. With a hole the bands' fillings are held, with few or no empty bands, so VASP's warnings of too few bands and of their order are expected. The energy is minimised until a step gains under 3 meV, or for at most 16 steps (twice, if those still gain over 30), in PBEsol from the ground state's orbitals, and then in each other functional from the last one's. That aims at the state which grows out of the ground state, though where the hole pulls an empty level down, electrons can drift into it. Ge's 3d shell is in the valence, so a hole in its 3p shell stands in for one in 3d. HSE06 took one point of that mesh, plus r²SCAN's change from there to the whole mesh. Charges are Bader's, from critic2, and count the hole's own. They're only a rough guide to a shift, since a hole makes its atom's basin swell, and the border between two atoms of one element moves easily. So a species' gain of Bader electrons overstates what the hole draws from the slab, most of all where its atom is bonded to the surface. A bond here is a distance within about 0.4 Å of the sum of two covalent radii. For H that is 0.3 Å, so a line's fragment may be named without an H that bridges to the surface.", "scale": "The calculation gives only differences, so each functional is made to match one measured line of each element, which no shift depends on: Al 2p3/2 at 72.7 eV from the Fermi level in aluminium (as given by Preobrajenski et al., 2021), with HSE06 made to match r²SCAN on AlCl3 gas instead; Cl 2p3/2 at 207.39 eV in HCl gas (as given by Beach, 1985); Si 2p3/2 at 107.1 eV in SiH4 gas (our estimate from the 107.3 eV that Ozaki et al., 2016 give for Si 2p, which we take for the doublet's centre); Ge 3d5/2 at 36.85 eV in GeH4 gas (our estimate from the unresolved doublet's 36.9 eV in Perry and Jolly, 1973, on a later calibration). ", "known_errors": "Our lab check was on bare and ended faces of Si, Ge, diamond and SiC, small organic molecules on Si and Ge, and bare III–V faces. r²SCAN missed 31 measured shifts between two lines of one element in one sample by 0.12 eV on average, or 25% of their mean size (HSE06 by 0.12 eV and PBEsol by 0.14 eV), and by 0.6 at most, and had the right sign in 24 of the 25 of 0.2 eV or more. It missed 6 distances between lines of unlike elements by 0.17 eV on average, or 0.06% (HSE06 by 0.16 eV and PBEsol by 0.24 eV), and by 0.3 at most. In a change of those from one species or surface to another it missed by 0.23 eV, or 25% of the changes' mean size. That met our own marks. It had no case like this one, with such a species on this sort of substrate, so these values' errors may be larger. The scale of Al is set in a metallic crystal, and carries over to other materials less well. On such scales r²SCAN's binding energies of gases were off from measurements by -0.1 to +0.1 eV for Sn, -1.2 to -0.3 eV for Ti, -1.1 to -0.3 eV for Cr, +0.3 to +0.4 eV for Fe and +0.2 to +0.9 eV for Co (at most 0.3%), and no other element was tested. A distance between such a line and another element's has that error too, and shifts between like compounds should be surer. On the molecules by which we chose the PAW files, r²SCAN's shifts differed on average from those of all-electron PySCF, whose whole core relaxes, by 0.15 eV for Al (6%; 6 molecules; 0.09 eV in the final-state part alone), 0.09 eV for Cl (3%; 7 molecules; 0.03 eV in the final-state part alone), 0.18 eV for Si (7%; 6 molecules; 0.11 eV in the final-state part alone) and 0.04 eV for Ge (1%; 5 molecules; 0.10 eV in the final-state part alone). In tests on a few insulators and semiconductors, a line moved by 0.03 eV on average and 0.16 at most with the holes twice as far apart, at the same coverage (21 holes, in PBEsol); by 0.03 eV on average and 0.10 at most with a thicker slab (9 holes, in PBEsol); by 0.01 eV on average and 0.08 at most with a finer k-mesh (15 holes, in PBEsol); by 0.03 eV on average and 0.13 at most with a cutoff of 600 eV and exact projectors (9 holes, in r²SCAN). Between our thin slabs of one compound, the distance of the substrate's own lines from each other varies by up to about 0.4 eV (0.7 in SrTiO₃). No shift of a surface species from a free molecule was checked against measurements, and such a one also has the error of the face's vacuum level. The lines are for this coverage, and include the field of the species in the other cells. In three PBEsol tests outside metals, a quarter of the coverage moved a line by 0.14 to 0.37 eV, or 14 to 27% of the species' change to the vacuum level. A line also depends on its structure: bonds 0.02 Å shorter moved one molecule's Hf 4f by 0.22 eV.", "substrate": {"about": "Its own lines are of a hole on one atom near the clean slab's middle, which is only 4 Å under its outermost atoms, moved by their initial-state shifts to the mean of that element's atoms there.", "binding_energy_eV": {"Si 2p3/2": {"r²SCAN": 103.95, "HSE06": 104.0, "PBEsol": 104.08}, "Ge 3d5/2": {"r²SCAN": 33.63, "HSE06": 33.68, "PBEsol": 33.69}}, "standard_deviation_of_those_atoms'_levels_in_r²SCAN_eV": {"Si": 0.18, "Ge": 0.12}, "electronic_permittivity_in_the_slab's_middle_in_r²SCAN": 12.2, "change_of_the_vacuum_level_from_the_clean_face's_in_r²SCAN_eV": 0.34}, "lines": [{"line": "Al 2p3/2", "atom": "Al1", "which_is": "Al in AlCl2, bonded to 2 Cl, and to Si of the surface", "atoms_like_it_with_itself": 1, "bond_lengths_ang": {"Cl": [2.09, 2.1], "surface Si": [2.4]}, "height_over_the_clean_face's_outermost_heavy_atom_ang": 2.1, "binding_energy_eV": {"r²SCAN": 79.29, "HSE06": 79.34, "PBEsol": 79.1}, "shifts": [{"from": "free AlCl3's Al bonded to 3 Cl", "eV": {"r²SCAN": -3.35, "HSE06": -3.29, "PBEsol": -3.31}, "initial-state_part_in_r²SCAN_eV": -0.96, "final-state_part_in_r²SCAN_eV": -2.39}], "in_r²SCAN": {"bader_charge_without_and_with_the_hole_e": [2.12, 1.34], "species'_gain_of_bader_electrons_with_the_hole": 1.35, "correction_for_the_hole's_images_already_included_eV": 2.64}}, {"line": "Cl 2p3/2", "atom": "Cl2", "which_is": "Cl in AlCl2, bonded to Al", "atoms_like_it_with_itself": 2, "bond_lengths_ang": {"Al": [2.09]}, "height_over_the_clean_face's_outermost_heavy_atom_ang": 3.5, "binding_energy_eV": {"r²SCAN": 204.2, "HSE06": 204.17, "PBEsol": 204.14}, "shifts": [{"from": "free AlCl3's Cl bonded to Al", "eV": {"r²SCAN": -2.23, "HSE06": -2.26, "PBEsol": -2.3}, "initial-state_part_in_r²SCAN_eV": -0.55, "final-state_part_in_r²SCAN_eV": -1.68}], "in_r²SCAN": {"bader_charge_without_and_with_the_hole_e": [-0.8, 0.01], "species'_gain_of_bader_electrons_with_the_hole": 0.37, "correction_for_the_hole's_images_already_included_eV": 2.98}}, {"line": "Si 2p3/2", "atom": "Si3", "which_is": "surface Si bonded to 2 Si and Ge, and to Al of the species", "atoms_like_it_with_itself": 1, "bond_lengths_ang": {"Si": [2.36, 2.36], "Ge": [2.46], "species Al": [2.4]}, "height_over_the_clean_face's_outermost_heavy_atom_ang": -0.1, "binding_energy_eV": {"r²SCAN": 103.87, "HSE06": 103.96, "PBEsol": 104.02}, "shifts": [{"from": "the substrate's own line", "eV": {"r²SCAN": -0.09, "HSE06": -0.05, "PBEsol": -0.06}, "initial-state_part_in_r²SCAN_eV": -0.2, "final-state_part_in_r²SCAN_eV": 0.11}], "in_r²SCAN": {"bader_charge_without_and_with_the_hole_e": [-0.53, -1.43], "correction_for_the_hole's_images_already_included_eV": 2.39}}], "agreement_of_the_functionals": {"shifts_whose_sign_they_agree_on": 2, "shifts_whose_sign_they_disagree_on": 0, "other_shifts_within_0.1_eV_of_zero_in_one_or_more": 1, "their_mean_span": "0.05 eV, or 3% of the shifts' mean size"}, "clean_face's_top_atoms'_binding_energies_in_r²SCAN_eV": ["Si bonded to H and 3 Ge, 0.0 Å deep: 104.17", "Si bonded to H, Si and 2 Ge, 0.1 Å deep: 104.14", "Si bonded to H, 2 Si and Ge, 0.1 Å deep: 104.13", "Si bonded to Si and 3 Ge, 1.3 Å deep: 103.95"], "structure": {"about": "In Å, with z along the outward normal. The atoms with lines are numbered, and the rest of the species and the slab's nearest atoms follow.", "cell_ang": [[11.067, 0.0, 0.0], [0.0, 11.067, 0.0], [0.0, 0.0, 23.0]], "atoms": ["Al1 0.00 0.00 0.00", "Cl2 -0.70 -1.34 1.44", "Si3 0.66 -0.73 -2.19", "Cl 0.02 2.03 0.51", "Si -1.13 -1.73 -3.35", "Si 1.62 1.03 -3.44", "Ge 2.41 -2.46 -2.13", "H -2.77 2.72 -0.64", "H 2.99 2.25 -0.67", "H 2.80 -2.79 -0.68", "H -2.55 -3.17 -0.70", "Si 2.92 -0.27 -4.90", "H -0.05 5.40 -0.70", "Ge 0.14 -3.01 -4.89"]}, "run_times": ["the ground state of a slab in VASP, in PBEsol and then r²SCAN, with its answer to a field (82 atoms): 750 s on 16 vCPUs (Intel Xeon).", "the ground state of a slab in VASP, in PBEsol and then r²SCAN and then HSE06 (82 atoms): 1,281 s on 16 vCPUs (Intel Xeon).", "a core hole of a slab in VASP, in PBEsol and then r²SCAN, 3 runs (82 atoms): 319 to 396 s each on 16 vCPUs (AMD EPYC, Intel Xeon).", "a core hole of a slab in VASP, in PBEsol and then r²SCAN and then HSE06, 3 runs (82 atoms): 724 to 1,103 s each on 16 vCPUs (AMD EPYC, Intel Xeon)."]}